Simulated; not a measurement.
{"formula": "EuMgNiH4", "space_group": "P2_13", "property": "band gap", "method": {"name": "HSE06, without phonons or spin–orbit coupling", "program": "our DFT code", "known_error": "In our tests on three rock-salt chalcogenides of divalent europium, HSE06's gap was 1 to 1.5 eV narrower than the measured one, and we have no test on its other compounds."}, "notes": ["The least direct gap is taken within one spin.", "With divalent europium this gap depends on the code: VASP's is usually about 0.3 eV narrower than our DFT code's.", "HSE06's band edges were sought on its k-mesh, at points where the ground state's bands lie at or near their edges, and where its own levels pointed to a narrower gap. So a place that symmetry doesn't fix is usually taken from those bands, and is only rough.", "HSE06 with spin–orbit coupling isn't set up here for magnets.", "Coordinates of k are in the reciprocal axes of the conventional cell.", "The remaining notes are on the crystal's structure and ground state.", "r²SCAN can make the volume of a compound of divalent Eu 5% too small.", "r²SCAN puts europium's filled 4f states too high, so the real gap may be much wider than r²SCAN's.", "r²SCAN can choose the wrong magnetic order, or give one to a crystal that really has none."], "structure": {"cell": {"a": 6.781}, "sites": [["Eu", "4a", 0.3454, 0.3454, 0.3454], ["Mg", "4a", 0.6535, 0.6535, 0.6535], ["Ni", "4a", 0.0577, 0.0577, 0.0577], ["H", "4a", 0.9224, 0.9224, 0.9224], ["H", "12b", 0.0475, 0.5751, 0.2346]], "relaxed_in": "r²SCAN", "starting_structure": "a measured one from the Crystallography Open Database"}, "values": {"band_gap_eV": 2.08, "gap_type": "indirect", "valence_top_at": "M", "conduction_bottom_at": "near k = (0.44, 0, 0)", "least_direct_gap_eV": 2.37, "least_direct_gap_at": "X", "band_gap_with_spin_orbit_eV": null}, "ground_state": {"method": "r²SCAN", "program": "our DFT code", "energy_above_hull_meV_per_atom": 0, "band_gap_eV": 0.69, "magnetic_order": "ferromagnetic"}, "notes_on_the_results": {"notes": ["Both edges belong to the majority spin."]}, "run_times": {"this_property": ["Our DFT code, HSE06 single point with band energies (28 atoms, 3×3×3 k-mesh, bands at 4 k-points, spin-polarised): 76 s on 16 vCPUs (AMD EPYC)."]}}